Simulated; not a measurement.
{"formula": "NiTiO3", "space_group": "R-3", "property": "relaxed structure and ground state", "method": {"name": "r²SCAN+U (U = 2.4 eV on Ni and 1.4 eV on Ti)", "program": "dft", "in_general": "The crystal is relaxed with density functional theory in a plane-wave PAW code, using r²SCAN+U, with spin. That is r²SCAN, a meta-GGA functional, with Dudarev's U of 1.4 eV on Ti, 1 eV on V, 1 eV on Cr, 1.7 eV on Mn, 2.5 eV on Fe, 2.3 eV on Co, 2.4 eV on Ni, 2.7 eV on Mo and 3 eV on W. DFT starts from a learned potential's guess (PET-MAD or PET-OMat) where that lies near the starting structure, and from the starting structure too where the guess goes far. A few collinear magnetic orders are tried wherever a moment survives, and the relaxation keeps the starting symmetry unless such an order, or an order of the orbitals, lowers it. All this is at 0 K, for perfectly ordered crystals, without zero-point energy, spin–orbit coupling or long-range dispersion forces. Each U acts on the metal's d orbitals, made orthogonal to its neighbours' orbitals. Shinagawa et al. fitted the values to oxides' enthalpies and cathodes' voltages (2026, arXiv:2611.35542), and we refitted V's and Fe's to measured enthalpies, since theirs act on other orbitals and are too strong on these. With a U the d electrons can settle in several states. So where a magnetic ion's electrons have a choice of orbitals, or a magnet has little or no gap, the DFT code searches for the lowest state within the cell. Where its orbitals have less symmetry than the crystal, the atoms are free to follow. Bonding puts some charge into orbitals that are formally empty, most often under 0.4 of an electron for each orbital and spin, but up to about 0.75 in those that point at the anions around trivalent or tetravalent Mn or Ni. So a d shell's printed occupations add up to more than its ion's count, by about 0.3 for a divalent ion in an oxide, 1 for a trivalent one, 2 for a tetravalent one, and 2 to 4.5 where it is formally empty.", "caveats": ["The reference energies of O₂, F₂, Cl₂ and each metal with a U, and most values of U, were fitted to measured formation enthalpies, which may have included this crystal's."]}, "values": {"volume_Å3_per_atom": 10.12, "density_g_per_cm3": 5.07, "formation_energy_eV_per_atom": -2.483, "band_gap_eV": 3.27, "least_direct_gap_eV": 3.27, "magnetic_order": "antiferromagnetic", "net_spin_moment_μB_per_formula_unit": 0.0, "largest_atomic_spin_moment_μB": 1.69}, "structure": {"cell": {"a": 5.042, "c": 13.797}, "sites": [["Ni", "6c", 0, 0, 0.1496], ["Ti", "6c", 0, 0, 0.356], ["O", "18f", 0.0157, 0.7015, 0.2533]], "relaxed_in": "r²SCAN+U (U = 2.4 eV on Ni and 1.4 eV on Ti)", "starting_structure": "a measured one from the Crystallography Open Database", "before_relaxation": {"space_group": "R-3", "cell": {"a": 5.032, "c": 13.792}, "sites": [["Ni", "6c", 0, 0, 0.1494], ["Ti", "6c", 0, 0, 0.3555], ["O", "18f", 0.0178, 0.7027, 0.2545]]}}, "measured": ["Measured at an unlisted temperature: a = 5.032 Å and c = 13.792 Å (Liferovich and Mitchell, Physics and Chemistry of Minerals, 2005; COD 9007389). The relaxed volume is 0.4% larger. In the measured cell, the relaxed fractional coordinates put every atom within 0.02 Å of its measured place."], "notes_on_the_results": {"notes": ["Relaxed NiTiO₃: space group R-3, 10 atoms in the primitive cell, 10.12 Å³ per atom, 5.07 g/cm³", "Neighbours: Ni has 6 O (3 at 2.05 and 3 at 2.11 Å) [NiO₆ octahedron, angles 79 to 100°]. Ti has 6 O (3 at 1.87 and 3 at 2.10 Å) [TiO₆ octahedron, uneven bonds, angles 79 to 103°]. O has 2 Ti at 1.87 and 2.10 Å and 2 Ni at 2.05 and 2.11 Å. The shortest Ni–Ti distance is 2.85 Å, Ni–Ni 2.95 Å and Ti–Ti 2.98 Å.", "Formation energy: −2.483 eV per atom, from Ni's fitted energy, Ti's fitted energy and O₂'s fitted energy.", "Magnetism: antiferromagnetic, with no net moment. Spins are parallel out to 2.95 Å, and opposed in all of the Ni–Ni pairs at 4.13 Å and in none at 5.04 Å. The spins form alternating (001) layers, 4.6 Å apart. The moments within atomic spheres, whose radii are about 0.4 of each atom's shortest bond and so grow with it, are Ni ±1.69, Ti ±0.04, O ±0.05 μB.", "This is the lowest state found from nine collinear starts. On the structure relaxed from parallel spins, rougher runs with fewer k-points give the states these energies in meV per Ni, by the share of Ni–Ni pairs that are opposed: this order (none at 2.95 Å and all at 4.13 Å), −2.2; 1/3 at 2.95 Å and none at 4.13 Å, −0.3; 2/3 at 2.95 Å and none at 4.13 Å, −0.1; parallel, 0; all at 2.95 Å and all at 4.13 Å, 0.0. With the full k-points, and relaxed only where that promised a gain, this state lies 2.2 meV per Ni below parallel spins. Relaxing this order promised next to no gain, so its structure is the one to which the parallel start relaxed. The list leaves out further states, from +0.2 up.", "Occupations of the d shells' natural orbitals, out of 1 for each spin, with U = 2.4 eV on Ni and 1.4 eV on Ti: Ni, majority 1.00 × 3, 0.99 × 2 and minority 0.99 × 3, 0.14 × 2; Ti, majority 0.29 × 2, 0.18 × 3 and minority 0.29 × 2, 0.16 × 3.", "Band gap (r²SCAN+U): 3.27 eV, direct. That is in the zone of the magnetic cell, which is twice as large as the crystal's primitive cell and folds its bands."]}, "run_times": {"this_calculation": ["r²SCAN+U single point, 10 runs: from 7 s (10 atoms, 4×4×4 k-mesh, light settings) to 27 s (20 atoms, 32 k-points, spin-polarised, light settings) on 4 vCPUs (Intel Xeon), summing to 2.9 min.", "r²SCAN+U single point, 3 runs (spin-polarised): from 15 s (10 atoms, 432 k-points) to 85 s (10 atoms, 8×8×8 k-mesh) on 16 vCPUs (Intel Xeon), summing to 2.3 min.", "r²SCAN+U relaxation (10 atoms, 98 k-points, spin-polarised, 7 steps): 18 s on 16 vCPUs (Intel Xeon).", "r²SCAN+U single point with band energies, 3 runs (20 atoms, 256 k-points, spin-polarised): from 20 s (bands at 46 k-points) to 23 s (bands at 30 k-points) on 16 vCPUs (Intel Xeon), summing to 65 s.", "Together these used 70 vCPU-minutes."]}}